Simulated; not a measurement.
{"formula": "TlNpTaO6", "space_group": "Imma", "property": "relaxed structure and formation energy", "method": {"name": "r²SCAN", "program": "dft", "known_error": "On compounds of Pa to Cm in our tests, with or without rVV10, it missed over 50 measured formation enthalpies by 0.07 to 0.08 eV per atom and 147 volumes by 2.2% on average."}, "notes": ["A learned potential took the relaxation's first steps, and DFT finished it. No distortion of lower symmetry was looked for, except any that an order of spins or orbitals brings, so the crystal may be unstable against one.", "The values with spin–orbit coupling rest on a further run, with no atom moved and the spins started along c. All the others leave it out. With Pa to Cm we haven't tested the coupling's effect on the formation energy against measurement, and it can differ much between functionals and between programs.", "The hull is built from a list of measured and predicted phases of these elements, in the same method. Most of those were relaxed by a learned potential and then loosely by DFT, which in a few left the potential's cell as it was.", "In our tests the cohesive energies of 22 transition metals missed by 0.4 eV per atom on average, and a compound carries its elements' errors in proportion.", "In our tests the cohesive energies of Th to Cm missed by up to 1 eV per atom.", "Without spin–orbit coupling, which lowers free atoms of Tl, Pb, Bi and Po, the cohesive energy is too high.", "A label such as O1 counts that element's sites, in the structure's order.", "The formation energy is relative to hcp Tl, α-Np, bcc Ta and O₂ molecules.", "Our list of phases has no other structure of this formula, so none was compared.", "A partly filled 5f shell has several states in r²SCAN, and a calculation can end in one that is up to 0.1 eV per atom above the lowest, with another gap and another ranking of the magnetic orders.", "The moments on neptunium are the spins alone, without the orbital moment, which opposes the spin and is usually as large or larger. The real moments on neptunium, and their order, may be quite different, or they may vanish.", "Neptunium has no stable isotope, so this crystal is radioactive.", "Its gap is called direct or indirect in the zone of the magnetic cell, which is twice as large as the crystal's primitive cell and folds its bands. r²SCAN puts the filled 5f levels of neptunium too high and the empty ones too low, so the real gap may be much wider than r²SCAN's, as it was by 1.5 to 2 eV in our tests of three dioxides.", "With spin–orbit coupling a gap in r²SCAN is usually too narrow, so it needn't be nearer the real one than the gap without.", "r²SCAN can choose the wrong magnetic order, or give one to a crystal that really has none."], "caution": "Some of these results are doubtful; see the notes after them.", "values": {"formation_energy_eV_per_atom": -2.684, "energy_above_hull_meV_per_atom": 47, "cohesive_energy_eV_per_atom": 6.18, "band_gap_eV": 1.89, "gap_is_direct": true, "least_direct_gap_eV": 1.89, "density_g_per_cm3": 7.72, "volume_Å3_per_atom": 17.17, "magnetic_order": "antiferromagnetic", "kind_of_order_is_decided_in_this_method": true, "net_moment_μB_per_formula_unit": 0.0, "formation_energy_with_spin_orbit_eV_per_atom": -2.694, "band_gap_with_spin_orbit_eV": 1.56, "dimensions_of_bonding": 3, "is_polar": false, "nearest_neighbours_Å": {"Ta–O": 1.96, "Np–O": 2.04, "Tl–O": 2.72}, "neighbours": {"Tl": "1 O at 2.72 Å [8 more O at 3.32 to 3.42 Å]", "Np": "6 O (4 at 2.04 and 2 at 2.08 Å) [NpO₆ octahedron]", "Ta": "6 O (2 at 1.96 and 4 at 1.99 Å) [TaO₆ octahedron]", "O1": "2 Ta at 1.96 Å (143° apart) and 1 Tl at 2.72 Å", "O2": "2 Np at 2.08 Å (138° apart)", "O3": "1 Ta at 1.99 Å and 1 Np at 2.04 Å"}, "shortest_distances_of_other_pairs_Å": {"Ta–Ta": 3.71, "Np–Ta": 3.79, "Tl–Ta": 3.82, "Np–Np": 3.89}, "lowest_mixture_of_other_formulas": [{"formula": "Tl2Np2O7", "space_group": "Imma", "share_of_atoms": 0.458, "formation_energy_eV_per_atom": -2.484, "structure_is_by_analogy": true}, {"formula": "NpTa3O10", "space_group": "Fddd", "share_of_atoms": 0.389, "formation_energy_eV_per_atom": -3.186, "structure_is_by_analogy": true}, {"formula": "Tl3Ta3O10", "space_group": "I4_1/amd", "share_of_atoms": 0.111, "formation_energy_eV_per_atom": -2.372, "structure_is_by_analogy": true}, {"formula": "TlTaO4", "space_group": "P2/c", "share_of_atoms": 0.042, "formation_energy_eV_per_atom": -2.156, "structure_is_by_analogy": true}], "energy_above_that_mixture_meV_per_atom": 47}, "structure": {"cell": {"a": 7.424, "b": 7.789, "c": 10.687}, "sites": [["Tl", "4e", 0, 0.25, 0.5628], ["Np", "4a", 0, 0, 0], ["Ta", "4c", 0.25, 0.25, 0.25], ["O", "4e", 0, 0.25, 0.3087], ["O", "4e", 0, 0.25, 0.9304], ["O", "16j", 0.1967, 0.0696, 0.1239]], "relaxed_in": "r²SCAN", "before_relaxation": {"source": "a calculated one from the Alexandria database", "space_group": "Imma", "cell": {"a": 7.496, "b": 7.854, "c": 10.79}, "sites": [["Tl", "4e", 0, 0.25, 0.5675], ["Np", "4a", 0, 0, 0], ["Ta", "4c", 0.25, 0.25, 0.25], ["O", "4e", 0, 0.25, 0.3089], ["O", "4e", 0, 0.25, 0.9309], ["O", "16j", 0.1952, 0.0692, 0.1245]]}}, "notes_on_the_results": {"notes": ["Through its 6 O, Np shares corners with 2 Np (Np–O–Np 138°) and 4 Ta. Through its 6 O, Ta shares corners with 4 Np and 2 Ta (Ta–O–Ta 143°). That count leaves out Tl.", "Its band edges weren't searched for again with spin–orbit coupling, so its gap with that may be too wide."]}, "run_times": {"relaxation_and_ground_state": ["The learned potential PET-OMat, first guess at the structure, which DFT may not use (18 atoms): 13 s on 4 vCPUs (AMD EPYC).", "r²SCAN single point, 7 runs: from 12 s (18 atoms, 3×3×3 k-mesh, light settings) to 66 s (36 atoms, 16 k-points, spin-polarised, light settings) on 4 vCPUs (Intel Xeon), summing to 4.8 min.", "r²SCAN single point, 12 runs (spin-polarised): from 18 s to 81 s (both of those: 36 atoms, 16 k-points, light settings) on 16 vCPUs, summing to 7.9 min.", "r²SCAN relaxation, 4 runs (spin-polarised): from 50 s (18 atoms, 5×5×5 k-mesh, 2 steps) to 1.8 min (36 atoms, 64 k-points, 3 steps) on 16 vCPUs (Intel Xeon), summing to 5.3 min.", "r²SCAN single point with band energies, 3 runs (36 atoms, spin-polarised): from 53 s (18 k-points, bands at 11 k-points) to 2.2 min (64 k-points, bands at 42 k-points) on 16 vCPUs (Intel Xeon), summing to 4.4 min.", "r²SCAN+SOC single point with band energies (36 atoms, 18 k-points, bands at 11 k-points): 13 min on 16 vCPUs (Intel Xeon).", "Together these used 8.4 vCPU-hours."]}}